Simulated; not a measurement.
{"formula": "VO2", "space_group": "P4_2/mnm", "property": "band gap and magnetic moments under pressure", "method": {"name": "r²SCAN+U (U = 1 eV on V), from cells of slightly less and more volume with the shape and atoms relaxed, at 0 K", "program": "dft", "known_error": "In our tests of r²SCAN on nine mostly stiff crystals without moments, the gap's dE/d ln V was on average 1.0 eV from the measured one and its dE/dP 7 meV per GPa, though a soft crystal's error per GPa can be many times that, and those tests say nothing of a magnet's slopes."}, "notes": ["The remaining notes are on the crystal's structure and ground state.", "A measured crystal that otherwise matches it is reported with a distortion to a lower symmetry, which the calculated one lacks.", "r²SCAN+U can choose the wrong magnetic order, or give one to a crystal that really has none.", "A U can give moments to a compound with one d electron that really has none, as it does the metal SrVO₃, and VO₂, whose ions really pair."], "caution": "Some of these results are doubtful; see the notes after them.", "structure": {"cell": {"a": 4.448, "c": 2.997}, "sites": [["V", "2a", 0, 0, 0], ["O", "4f", 0.2985, 0.2985, 0]], "relaxed_in": "r²SCAN+U (U = 1 eV on V)", "starting_structure": "a calculated one from the Alexandria database"}, "values": {"gap_slope_with_pressure_meV_per_GPa": null, "gap_slope_with_log_volume_eV": null, "least_direct_gap_slope_with_log_volume_eV": null, "log_moment_slope_with_log_volume": 0.7, "hydrostatic_bulk_modulus_GPa": 209}, "measured": ["The measured bulk modulus is 194 GPa, at room temperature, by x-ray diffraction under pressure, on a single crystal, for the crystal whose published structure has space group P2_1/c (Bouvier et al., arXiv:2309.12020, 2023).", "A bulk modulus that is fitted to volumes under pressure depends on how fast the fit lets it rise with pressure, and can be off by several per cent. At room temperature it also tends to lie below its value at 0 K.", "Measured on VO2 (monoclinic M1, P21/c): bulk modulus 194 GPa (single crystal, 300 K, single-crystal XRD equation of state).", "Measured on VO2 (monoclinic M1, P21/c): bulk modulus 213 GPa (300 K, high-pressure powder XRD)."], "ground_state": {"method": "r²SCAN+U", "program": "dft", "energy_above_hull_meV_per_atom": 9, "band_gap_eV": 0.51, "magnetic_order": "ferromagnetic", "kind_of_order_is_decided_in_this_method": false}, "notes_on_the_results": {"notes": ["With 2% less and more volume (steps of 0.02 in ln V), and the shape and atoms relaxed, in the same magnetic order, the pressure changes by +4.52 and −3.83 GPa, which is a bulk modulus of 209 GPa. Each 1% of volume changes a by 0.36% and c by 0.28%.", "The r²SCAN+U gap changes by −57 meV when squeezed and by +69 meV when stretched. Those make no single slope. The squeezed side alone gives a dE/d ln V of 2.86 eV and the stretched side 3.45, and neither counts as a result.", "The least direct gap is given no slope, since the cell folds the bands of a smaller one.", "The integral of the spin density's size, which is 0.41 μB per atom, changes by −1.51% when squeezed and by +1.31% when stretched, so d ln m/d ln V is 0.70. The net moment doesn't change.", "Its elastic constants didn't settle whether the structure is mechanically stable, and these results are for it with its symmetry kept.", "The remaining notes are on the crystal's structure and ground state.", "The crystal's relaxation began in space group Imma with 12 atoms in the primitive cell, and ended within 0.03 Å of the higher symmetry of space group P4_2/mnm.", "The crystal lies 9 meV per atom above another structure of this formula, one from our own calculations in space group P2_1/c.", "The magnetic order is undecided, since the lowest states are too close to rank with confidence.", "The gap depends on the order: in r²SCAN+U and on the same k-points, another state, with opposed spins and no net moment, has a gap that is 0.41 eV wider.", "A distortion to a lower symmetry strains the crystal by up to 0.3% and shifts atoms by up to 0.08 Å, which is averaged out in the structure that is given."]}, "run_times": {"this_property": ["r²SCAN+U relaxation in a fixed cell, 7 runs (48 atoms, 90 k-points, spin-polarised): from 1.8 min (1 step) to 7.9 min (6 steps) on 16 vCPUs, summing to 26 min.", "r²SCAN+U single point, 3 runs (12 atoms, spin-polarised): from 9 s (288 k-points) to 15 s (350 k-points) on 16 vCPUs (AMD EPYC), summing to 34 s.", "r²SCAN+U single point with band energies, 3 runs (12 atoms, spin-polarised): from 12 s (350 k-points, bands at 79 k-points) to 17 s (288 k-points, bands at 77 k-points) on 16 vCPUs, summing to 43 s.", "Together these used 7.2 vCPU-hours."]}}